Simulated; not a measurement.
{"material": "amorphous SiO₂/largely crystalline HfO₂ with an oxide layer of 75% Ta and 25% P", "family": "dipole layers between amorphous silica and largely crystalline hafnia", "design": {"dopant": "Ta", "codopant": "P", "share": 25}, "added_cations_1e14_per_cm2": {"P": 1.81, "Ta": 5.44}, "method": "Learned potentials made this structure. NEP89 quenched the two films, and PET-MAD relaxed them, and then, with every mass set to 25 u, melted the middle of the stack at 5000 K, held it at 3200 K for 4.5 ps, cooled it to 1400 K in 9 ps and then to 100 K, and relaxed it. r²SCAN at 500 eV (PAW, Γ point, dipole correction) then relaxed it for up to 12 steps, towards 0.12 eV/Å. Atoms tagged 0 stayed where the potentials put them, and those tagged 2 moved as one body. The undoped stacks' and crystalline oxides' values were calculated beforehand in the DFT code, with the same PAW files. A threshold shift is the vacuum step of a blank, which is the same stack with a layer of HfO₂, less this stack's. In trials with P alone, no chain of bonds joined the silica to the hafnia in 3 of 16 cells. The shift of such a cell is that of two separate faces with the oxide between them, and not of a bonded gate stack.", "check_against_measurements": "This method missed its check: for six elements, differences between mean shifts were 0.32 V off, where 0.25 was allowed and predicting no change gives 0.44. That supports a large change's direction, and not its size. The other quantities are unchecked.", "limits": "There is no silicon channel, gate metal or fixed charge, and the layer was put at the interface by hand. The potentials have no explicit long-range electrostatics. PET-MAD's energies favour large dipoles more than r²SCAN's do, so it probably exaggerates differences between layers. The slab's free faces can set its gap. The melt's height is fixed by an assumed volume for each oxide, which the added thickness mostly repeats.", "note": "This is one small glass. Its step scatters from glass to glass by 0.6 to 1.2 V, depending on the layer, so only the mean of many is a prediction. A state's shares are as the DFT code divides it among the atoms, and another division would give other shares.", "zero_of_the_shifts": "The blank only adds HfO₂ to HfO₂, which should shift nothing, yet its vacuum step lies 0.26 ± 0.05 V from that of the stack with no layer, for an unknown cause. So the zero of these shifts is unsure by about that much, and those from the blank were mostly more negative than the measured ones. This layer's mean shift is negative from the blank and positive from the stack with no layer, so the calculation doesn't show which way it moves a threshold.", "threshold_shift_of_all_cells_V": {"mean": -0.209, "standard_error": 0.077, "cells": 125, "mean_from_the_stack_with_no_layer": 0.042}, "r2SCAN": {"vacuum_step_hafnia_less_silica_eV": -1.177, "slab_gap_eV": 3.696, "highest_filled_state_shares": {"Si": 0.0, "O": 0.94, "Hf": 0.06, "Ta": 0.0, "P": 0.0}, "lowest_empty_state_shares": {"Si": 0.0, "O": 0.38, "Hf": 0.14, "Ta": 0.48, "P": 0.0}, "threshold_shift_V": -0.655, "largest_force_left_eV_per_angstrom": 0.06, "dopants": {"P": {"effective_coordination_number": 3.96, "oxygen_bond_angstrom": 1.539, "share_of_its_oxygens_on_Si": 0.25, "share_of_its_oxygens_on_Hf": 0.5}, "Ta": {"effective_coordination_number": 4.76, "oxygen_bond_angstrom": 1.931, "share_of_its_oxygens_on_Si": 0.17, "share_of_its_oxygens_on_Hf": 0.58}}, "Si_O_Si_bridges": 43, "oxygens_on_one_Si": 10, "O_O_bonds": 0}, "structure_from_the_learned_potentials": {"cell_angstrom": [10.5, 10.5, 30.0], "elements": "Si O O O O Si O Si O O O O O O O O Si O O O O Si Si O Si Si Si Si O O O O O O O O O Si O O O Si Si O O O Si O Si Si Si Si O O Si O O O O O O O Si Si O O Si Si O Si O O Hf O O O Hf O O Hf O Hf Hf Hf O O O Hf Hf Hf O O O O O O O O O O O Hf O Hf Hf O O O Hf Hf O Hf O Hf O O O O O Hf Hf O O O O O Hf O O O O Hf Hf O Hf O O O O O O O Hf Hf O Ta Ta O O O O O Ta Ta O O Ta O O O O O O O O O O O O P Ta P", "tags": "1111100110011010000000000111011101111111110010011001101101101011000000012121111111212112121212121221222211211111112122222122211122122111222212221111111111111111111111111111", "positions_angstrom": [[1.624, 2.909, 15.176], [5.722, 3.268, 10.868], [5.551, 8.204, 16.314], [2.98, 6.967, 11.762], [4.171, 0.062, 10.486], [8.188, 0.898, 6.89], [1.486, 5.811, 5.241], [2.898, 0.815, 11.124], [0.334, 7.815, 11.53], [5.612, 6.841, 7.238], [10.018, 4.666, 8.5], [8.177, 3.32, 9.647], [1.01, 5.505, 12.447], [2.063, 1.444, 7.861], [8.853, 9.114, 10.392], [3.98, 1.221, 5.912], [5.26, 0.381, 6.483], [0.76, 6.857, 7.556], [5.217, 0.581, 8.084], [10.128, 4.132, 5.994], [8.543, 2.496, 7.217], [6.962, 6.324, 8.036], [1.515, 7.2, 6.15], [6.756, 0.891, 6.078], [4.861, 9.972, 9.192], [1.438, 6.597, 11.35], [9.45, 2.579, 10.426], [8.21, 3.545, 12.746], [9.312, 0.175, 5.916], [3.276, 2.416, 11.18], [7.655, 4.708, 11.741], [1.502, 3.207, 13.565], [3.102, 7.544, 6.364], [9.291, 9.642, 12.938], [4.785, 2.117, 13.322], [9.568, 4.076, 13.438], [6.274, 9.398, 9.793], [0.476, 4.01, 12.619], [1.682, 0.292, 10.169], [10.161, 1.549, 9.371], [6.55, 5.435, 9.377], [4.52, 3.117, 11.999], [1.259, 4.335, 5.954], [4.125, 8.691, 8.499], [1.434, 5.939, 9.856], [7.865, 5.227, 7.171], [2.407, 1.551, 6.231], [8.247, 7.345, 12.296], [6.96, 7.383, 13.301], [0.943, 5.465, 8.377], [9.067, 4.085, 7.249], [7.75, 9.164, 9.201], [7.847, 2.256, 16.409], [0.387, 9.993, 7.78], [9.345, 8.435, 11.77], [2.408, 1.507, 15.316], [1.448, 0.438, 5.535], [8.613, 2.219, 11.826], [4.21, 4.666, 12.447], [7.754, 7.709, 8.469], [0.196, 3.416, 11.115], [8.077, 10.421, 8.235], [6.97, 4.198, 10.354], [4.096, 6.269, 12.751], [0.643, 8.482, 5.597], [5.111, 9.277, 6.159], [0.287, 9.986, 6.157], [4.492, 8.036, 7.042], [2.027, 2.975, 5.497], [0.948, 0.635, 8.781], [1.867, 4.512, 7.457], [7.114, 8.934, 13.932], [8.436, 9.637, 23.221], [7.602, 4.947, 16.764], [4.555, 9.63, 24.707], [8.471, 7.747, 16.607], [0.924, 6.532, 18.185], [0.745, 2.925, 20.724], [2.572, 5.412, 18.25], [2.284, 4.149, 19.937], [10.302, 5.48, 17.057], [4.097, 7.8, 20.544], [0.601, 0.875, 24.318], [0.623, 1.48, 19.219], [7.32, 0.888, 22.937], [0.719, 10.272, 17.621], [0.577, 5.463, 19.943], [5.852, 0.883, 24.331], [9.585, 4.108, 20.521], [3.193, 6.121, 23.226], [5.186, 3.206, 16.223], [1.746, 9.623, 24.745], [9.105, 0.606, 18.889], [4.555, 6.124, 24.708], [5.892, 6.333, 20.738], [1.747, 6.12, 24.745], [8.508, 6.29, 20.904], [7.0, 6.136, 24.759], [1.75, 2.622, 24.744], [3.296, 6.0, 21.048], [4.605, 4.38, 22.743], [0.603, 7.874, 24.322], [4.601, 0.878, 22.746], [0.602, 4.373, 24.321], [4.459, 0.808, 20.488], [4.423, 8.788, 18.746], [4.558, 2.632, 24.7], [5.543, 7.058, 12.564], [9.17, 9.533, 17.445], [10.376, 8.669, 20.699], [4.482, 4.082, 19.018], [7.703, 0.746, 20.397], [6.078, 2.204, 20.698], [5.368, 4.007, 20.778], [9.848, 0.887, 22.734], [3.551, 2.797, 21.062], [9.852, 7.882, 22.738], [4.605, 7.873, 22.748], [9.805, 9.637, 24.692], [5.852, 4.383, 24.333], [8.438, 6.136, 23.226], [4.774, 5.945, 16.688], [7.323, 7.885, 22.941], [7.001, 2.634, 24.753], [6.998, 9.634, 24.75], [9.664, 3.178, 18.714], [9.286, 3.78, 16.881], [8.627, 9.555, 21.114], [2.074, 0.873, 22.93], [9.806, 6.131, 24.699], [6.068, 10.14, 20.556], [8.436, 2.637, 23.222], [3.191, 9.624, 23.228], [0.643, 10.36, 20.493], [3.702, 0.54, 14.274], [1.973, 2.861, 18.485], [9.85, 4.385, 22.737], [2.078, 7.872, 22.936], [7.323, 4.39, 22.942], [2.074, 4.372, 22.931], [8.561, 2.496, 21.151], [9.808, 2.633, 24.694], [5.854, 7.88, 24.335], [3.191, 2.625, 23.223], [3.488, 9.814, 16.679], [7.015, 6.673, 16.539], [5.413, 10.062, 17.429], [3.714, 9.006, 14.341], [10.0, 8.127, 18.788], [7.191, 6.866, 18.7], [7.21, 9.807, 17.807], [7.6, 0.834, 13.977], [2.356, 9.488, 18.206], [3.933, 4.361, 17.142], [2.032, 8.053, 19.549], [7.112, 3.399, 13.902], [6.491, 2.197, 15.228], [2.571, 4.062, 15.859], [2.698, 0.509, 19.207], [3.652, 6.447, 14.319], [3.494, 9.574, 21.203], [7.011, 6.461, 14.617], [2.157, 7.698, 16.837], [2.661, 0.336, 12.624], [9.054, 9.938, 15.404], [7.29, 4.55, 19.842], [5.479, 0.536, 15.631], [0.173, 2.842, 15.847], [5.107, 1.02, 18.475], [7.239, 6.105, 19.993], [3.758, 7.766, 15.696], [8.272, 9.992, 14.094]]}, "structure_after_r2SCAN": {"cell_angstrom": [10.5, 10.5, 30.0], "elements": "Si O O O O Si O Si O O O O O O O O Si O O O O Si Si O Si Si Si Si O O O O O O O O O Si O O O Si Si O O O Si O Si Si Si Si O O Si O O O O O O O Si Si O O Si Si O Si O O Hf O O O Hf O O Hf O Hf Hf Hf O O O Hf Hf Hf O O O O O O O O O O O Hf O Hf Hf O O O Hf Hf O Hf O Hf O O O O O Hf Hf O O O O O Hf O O O O Hf Hf O Hf O O O O O O O Hf Hf O Ta Ta O O O O O Ta Ta O O Ta O O O O O O O O O O O O P Ta P", "tags": "1111100110011010000000000111011101111111110010011001101101101011000000012121111111212112121212121221222211211111112122222122211122122111222212221111111111111111111111111111", "positions_angstrom": [[1.647, 2.69, 14.943], [5.759, 3.115, 10.738], [5.63, 7.996, 16.001], [3.072, 6.883, 11.615], [4.158, 0.0, 10.497], [8.188, 0.898, 6.89], [1.486, 5.811, 5.241], [2.862, 0.743, 11.094], [0.435, 7.773, 11.429], [5.612, 6.841, 7.238], [10.018, 4.666, 8.5], [8.181, 3.316, 9.565], [1.096, 5.468, 12.426], [2.063, 1.444, 7.861], [8.942, 9.108, 10.282], [3.98, 1.221, 5.912], [5.26, 0.381, 6.483], [0.76, 6.857, 7.556], [5.217, 0.581, 8.084], [10.128, 4.132, 5.994], [8.543, 2.496, 7.217], [6.962, 6.324, 8.036], [1.515, 7.2, 6.15], [6.756, 0.891, 6.078], [4.861, 9.972, 9.192], [1.514, 6.541, 11.302], [9.465, 2.604, 10.338], [8.24, 3.52, 12.646], [9.312, 0.175, 5.916], [3.256, 2.332, 11.083], [7.619, 4.661, 11.662], [1.493, 3.032, 13.347], [3.102, 7.544, 6.364], [9.355, 9.525, 12.794], [4.823, 1.94, 13.166], [9.59, 4.082, 13.341], [6.288, 9.407, 9.792], [0.502, 3.983, 12.516], [1.651, 0.221, 10.149], [10.179, 1.566, 9.314], [6.52, 5.407, 9.343], [4.552, 2.965, 11.864], [1.259, 4.335, 5.954], [4.125, 8.691, 8.499], [1.481, 5.869, 9.832], [7.865, 5.227, 7.171], [2.407, 1.551, 6.231], [8.349, 7.223, 12.046], [7.038, 7.217, 13.017], [0.943, 5.465, 8.377], [9.067, 4.085, 7.249], [7.756, 9.165, 9.182], [7.836, 1.989, 16.171], [0.387, 9.993, 7.78], [9.435, 8.358, 11.613], [2.483, 1.333, 15.164], [1.448, 0.438, 5.535], [8.668, 2.21, 11.734], [4.27, 4.529, 12.245], [7.754, 7.709, 8.469], [0.188, 3.485, 10.991], [8.077, 10.421, 8.235], [6.947, 4.138, 10.273], [4.198, 6.126, 12.526], [0.643, 8.482, 5.597], [5.111, 9.277, 6.159], [0.287, 9.986, 6.157], [4.492, 8.036, 7.042], [2.027, 2.975, 5.497], [0.948, 0.635, 8.781], [1.867, 4.512, 7.457], [7.135, 8.766, 13.653], [8.43, 9.307, 22.84], [7.631, 4.707, 16.43], [4.55, 9.3, 24.326], [8.504, 7.515, 16.296], [0.914, 6.253, 17.823], [0.744, 2.638, 20.368], [2.591, 5.182, 17.949], [2.275, 3.88, 19.597], [10.348, 5.2, 16.659], [4.08, 7.492, 20.166], [0.596, 0.545, 23.937], [0.65, 1.22, 18.876], [7.315, 0.558, 22.557], [0.734, 9.972, 17.237], [0.545, 5.177, 19.563], [5.847, 0.553, 23.951], [9.56, 3.808, 20.153], [3.188, 5.791, 22.846], [5.168, 2.953, 15.965], [1.741, 9.293, 24.364], [9.173, 0.376, 18.543], [4.55, 5.794, 24.328], [5.877, 5.994, 20.373], [1.742, 5.79, 24.365], [8.482, 5.962, 20.542], [6.995, 5.806, 24.378], [1.745, 2.292, 24.364], [3.282, 5.685, 20.686], [4.6, 4.05, 22.363], [0.598, 7.543, 23.942], [4.596, 0.548, 22.365], [0.597, 4.043, 23.94], [4.447, 0.501, 20.146], [4.418, 8.489, 18.374], [4.553, 2.302, 24.32], [5.626, 6.909, 12.276], [9.194, 9.282, 17.16], [10.409, 8.362, 20.354], [4.47, 3.794, 18.691], [7.689, 0.418, 19.994], [6.083, 1.886, 20.349], [5.377, 3.682, 20.423], [9.843, 0.557, 22.353], [3.544, 2.482, 20.694], [9.847, 7.552, 22.358], [4.6, 7.542, 22.368], [9.8, 9.306, 24.311], [5.846, 4.053, 23.953], [8.433, 5.806, 22.846], [4.833, 5.739, 16.436], [7.318, 7.554, 22.56], [6.996, 2.304, 24.373], [6.992, 9.304, 24.37], [9.676, 2.93, 18.349], [9.299, 3.514, 16.528], [8.642, 9.248, 20.725], [2.069, 0.543, 22.549], [9.801, 5.801, 24.319], [6.044, 9.817, 20.203], [8.431, 2.307, 22.842], [3.186, 9.294, 22.847], [0.663, 10.045, 20.111], [3.74, 0.297, 14.154], [1.974, 2.611, 18.13], [9.844, 4.055, 22.357], [2.073, 7.542, 22.556], [7.318, 4.06, 22.562], [2.069, 4.042, 22.551], [8.56, 2.174, 20.76], [9.803, 2.303, 24.313], [5.849, 7.55, 23.955], [3.186, 2.294, 22.842], [3.528, 9.586, 16.342], [7.051, 6.429, 16.221], [5.47, 9.792, 17.168], [3.775, 8.768, 14.03], [10.025, 7.834, 18.451], [7.182, 6.599, 18.364], [7.246, 9.559, 17.666], [7.567, 0.68, 13.67], [2.35, 9.21, 17.853], [3.947, 4.157, 16.841], [2.047, 7.77, 19.2], [7.145, 3.287, 13.775], [6.492, 1.984, 14.979], [2.556, 3.893, 15.581], [2.696, 0.235, 18.855], [3.779, 6.224, 14.097], [3.481, 9.252, 20.827], [7.079, 6.256, 14.3], [2.186, 7.455, 16.513], [2.594, 0.248, 12.574], [8.954, 9.821, 15.2], [7.282, 4.241, 19.429], [5.56, 0.271, 15.395], [0.182, 2.518, 15.562], [5.092, 0.769, 18.155], [7.22, 5.787, 19.625], [3.822, 7.562, 15.426], [8.248, 9.853, 13.857]]}, "run_times": ["melt and quench of 2 cells with the learned potential PET-MAD, 64 runs (172 atoms): 3,131 to 8,071 s each on 4 vCPUs (AMD EPYC).", "r²SCAN relaxation, 128 runs (172 atoms): 114 to 1,486 s each on 16 vCPUs (AMD EPYC, Intel Xeon).", "HSE06 single point, 4 runs (172 atoms): 612 to 1,026 s each on 16 vCPUs (AMD EPYC, Intel Xeon)."]}